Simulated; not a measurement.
{"subject": "Diffusion of one Mo adatom on Cu(100) with Ge in a quarter of its top layer", "series": ["Adatoms on Cu(100) with Ge in a quarter of its top layer, in which the adatom changes", "Mo adatoms on Cu(100), with a solute in a quarter of its top layer, in which the solute changes"], "substrate": "The cell has Cu₇₆Ge₄ and one adatom, in 10.07 × 10.07 Å at 90°, and is 22.6 Å high. It was cut from the fcc crystal (a = 3.561 Å in r²SCAN+rVV10), with close-packed rows along x, and its lowest 32 atoms are held. The added element's arrangement is a chosen model, p(2×2), and wasn't compared with others, such as mixed, clustered or misfitted ones. The clean slab was relaxed in each semilocal method, also from one random shake, which found nothing lower by over 0.02 eV. No other reconstruction was tried, whatever the real face does.", "method": {"r²SCAN+rVV10": "Plane-wave PAW in the DFT code, with a cutoff of 450 eV (the middle of a smooth one), 3 × 3 k-points centred on Γ, Gaussian smearing of 0.15 eV extrapolated to zero, and a dipole correction. Spin is collinear, with a free moment. Each site and saddle is converged to 0.03 eV/Å on DFT's own forces, and each saddle's DFT curvature along its path is negative or nearly zero, unless a doubt says otherwise. Forces had an SCF tolerance of 1e-6 eV an atom, which is looser than the default. Each energy had the default, and the program's search for lower electronic states.", "PBEsol": "Converged in the same way at its own lattice constant (+0.1%), with a cutoff of 420 eV. Its points began at r²SCAN+rVV10's, and it had no search of its own for other sites or paths.", "RPBE": "Converged in the same way at its own lattice constant (+3.2%), with a cutoff of 420 eV. Its points began at r²SCAN+rVV10's, and it had no search of its own for other sites or paths.", "search": "The learned potential PET-MAD-S v1.6.0 and then PET-OMat-S v1.0.0, corrected to this case's 29 r²SCAN+rVV10 points, proposed the structures. From 9 unlike places it found 1 site and traced 2 paths between sites, and 4 exchanges with one surface atom, of which DFT followed the lowest if it came within about 0.6 eV of the hops. Every energy here is DFT's, but which sites a saddle joins, and the stability of each point in other directions, rest on that corrected potential.", "left_out": "The energies have no zero-point or thermal part, and no spin–orbit coupling. The cell is neutral, and the surface has no defects but those named."}, "known_errors": ["No measurement on a strained, capped, alloyed or partly covered metal was compared. Against 87 measured barriers on flat faces, mostly of metals, r²SCAN+rVV10's median error is 26% (0.08 eV), more often too high than too low, which misses our mark of 20%. Between cases that share an adatom or a substrate and differ by over 0.1 eV, it has the right order in 169 of 186 pairs, with a mean error of 47% of the mean difference. The measurements have errors too, and those of different laboratories sometimes differ severalfold. On the 67 that all three have, the median errors are 25% in r²SCAN+rVV10, 26% in PBEsol and 19% in RPBE.", "Against 26 measured adsorption energies of metal atoms, nearly all on metals, r²SCAN+rVV10's median error is 26% (0.53 eV; always guessing the measured median gives 15%), and it binds too strongly in 21. That misses our mark of 10%.", "A harder search from other starts, begun on another potential, was made for 24 random cases of this sort. It changed none of 31 barriers by over 0.03 eV, and 2 more had a value in only one of the searches. Rearranged structures are only met by chance, and it met one over 0.1 eV below the usual search's lowest in 1 of those cases. In one its lowest site was 1.6 eV (20%) higher.", "In 15 random cases on flat metals, two more layers with a finer k-mesh and more vacuum changed barriers by a mean of 0.01 eV (2% of their mean size) and at most 0.03 eV, and adsorption energies by a mean of 0.04 eV (1% or less of their mean size) and at most 0.14 eV. In 1 case the larger cell gave no barrier. In one more the two cells' lowest sites were unlike structures, 2.8 eV apart.", "In 11 random cases on flat metals, a wider cell changed barriers by a mean of 0.01 eV (3% of their mean size) and at most 0.07 eV, and adsorption energies by a mean of 0.04 eV (1% of their mean size) and at most 0.11 eV. In one more the two cells' lowest sites were unlike structures, 1.1 eV apart."], "meanings": "An adsorption energy is from the clean slab and the free atom, and is negative where the atom binds. A barrier for hopping is the highest saddle on the lowest route that was found from the adatom's lowest site to a copy of it, less that site's energy. A structure counts as rearranged, and not as a site, if an atom of the slab has left its place, or if the adatom lies over 2 Å below where it would touch the slab from above (by covalent radii). In an exchange the adatom takes a surface atom's place, and that atom becomes the adatom. Its barrier also counts from the lowest site.", "doubts": ["Some of these results are doubtful; see the notes after them."], "energies_eV": {"barrier for hopping, in the easiest direction": {"r²SCAN+rVV10": 0.478, "PBEsol": 0.63, "RPBE": 0.547}, "barrier for exchange with a surface atom": {"r²SCAN+rVV10": 0.447, "PBEsol": 0.274, "RPBE": 0.264}, "adsorption energy": {"r²SCAN+rVV10": -2.522, "PBEsol": -3.066, "RPBE": -2.133}, "energy after an exchange, from the adatom's lowest site": {"r²SCAN+rVV10": -1.159}, "adsorption energy in the rearranged structure": {"r²SCAN+rVV10": -4.064}}, "agreement_between_methods": ["The barrier for hopping spans 0.152 eV among these 3 methods, or 28% of their mean size.", "The adsorption energy spans 0.933 eV among these 3 methods, or 36% of their mean size.", "Of the easiest hop and exchange, exchange is lower in r²SCAN+rVV10, PBEsol and RPBE.", "They agree on the sign of each energy that more than one of them gives."], "rates_per_second": {"about": "At 25, 100, 250 and 400 °C, for crossing one copy of that saddle from the site that its barrier counts from, by transition-state theory with no tunnelling or recrossing. Every method takes r²SCAN+rVV10's prefactors, which treat the adatom alone, on a held slab, as a quantum harmonic oscillator. The prefactors haven't been checked against measurements, and an error of 0.1 eV in a barrier changes a rate 49-fold at 25 °C and 5.6-fold at 400 °C.", "hopping, in the easiest direction": {"prefactor": "3.2e12, 3.2e12, 3.2e12, 3.2e12 (from vibrations of 2.5, 3.0 and 4.0 THz at the site, and 2.4 and 4.0 THz across the saddle)", "r²SCAN+rVV10": "2.7e4, 1.1e6, 7.9e7, 8.4e8", "PBEsol": "7.2e1, 9.9e3, 2.7e6, 6.1e7", "RPBE": "1.8e3, 1.3e5, 1.7e7, 2.6e8", "fastest_over_slowest": "3.7e2, 1.1e2, 29, 14"}, "exchange with a surface atom": {"prefactor": "3.2e12, 3.2e12, 3.2e12, 3.2e12 (assumed to be that for hopping in the easiest direction, so these rates may be tenfold off or more)", "r²SCAN+rVV10": "8.9e4, 2.9e6, 1.6e8, 1.4e9", "PBEsol": "7.5e7, 6.4e8, 7.3e9, 2.8e10", "RPBE": "1.1e8, 8.7e8, 9.1e9, 3.4e10", "fastest_over_slowest": "1.2e3, 3.0e2, 58, 23"}}, "routes_in_r²SCAN+rVV10": {"barrier for hopping, in the easiest direction": "Routes of this height span the whole plane. On the corrected potential one of them has 2 moves, of 2.5 and 2.5 Å, and advances by (0.0, -5.0) Å.", "barrier for exchange with a surface atom": "On the corrected potential the Ge atom that is pushed out ends 3.6 Å from where the adatom was."}, "sites_and_saddles_in_r²SCAN+rVV10": {"lowest site": {"place": "a fourfold hollow", "nearest_neighbours_A": "1 Ge at 2.56, 1 Cu at 2.62, 1 Cu at 2.63, 1 Cu at 2.64", "height_over_the_clean_slab's_outermost_atom_A": 1.75, "most_displaced_atom_of_the_slab": "Ge, by 0.10 Å", "adatom's_Bader_charge_e": 0.39, "adatom's_Hirshfeld_moment_muB": 3.86, "cell's_moment_muB": 4.47, "change_in_the_work_function_eV": -0.6, "atoms_around_the_adatom_A": "Mo 0.00 0.00 0.00; Ge 1.33 1.35 -1.72; Cu -1.27 -1.24 -1.93; Cu 1.28 -1.31 -1.88; Cu -1.33 1.31 -1.87; Cu 0.02 0.04 -3.65"}, "saddle of the hop": {"energy_over_the_lowest_site_eV": 0.478, "place": "a bridge", "nearest_neighbours_A": "1 Cu at 2.51, 1 Cu at 2.52", "height_over_the_clean_slab's_outermost_atom_A": 1.86, "most_displaced_atom_of_the_slab": "Cu, by 0.15 Å", "adatom's_Bader_charge_e": 0.42, "adatom's_Hirshfeld_moment_muB": 4.3, "cell's_moment_muB": 4.79, "change_in_the_work_function_eV": -0.59, "adatom's_rough_share_of_the_motion_along_the_path": 0.92, "atoms_around_the_adatom_A": "Mo 0.00 0.00 0.00; Cu -1.27 0.00 -2.16; Cu 1.38 0.00 -2.10; Ge 1.26 2.49 -1.76; Ge 1.26 -2.49 -1.76; Cu -1.24 2.48 -1.92; Cu -1.24 -2.48 -1.92; Cu 0.04 1.28 -3.81; Cu 0.04 -1.29 -3.81"}, "saddle of the exchange": {"energy_over_the_lowest_site_eV": 0.447, "nearest_neighbours_A": "1 Ge at 2.47, 2 Cu at 2.50, 1 Cu at 2.70", "height_over_the_clean_slab's_outermost_atom_A": 1.33, "most_displaced_atom_of_the_slab": "Ge, by 1.35 Å, with its neighbours 2 Cu at 2.30, 1 Mo at 2.47, 1 Cu at 2.48, 1 Cu at 2.67 Å", "adatom's_Bader_charge_e": 0.44, "adatom's_Hirshfeld_moment_muB": 3.33, "cell's_moment_muB": 3.78, "change_in_the_work_function_eV": -0.27, "adatom's_rough_share_of_the_motion_along_the_path": 0.34, "atoms_around_the_adatom_A": "Mo 0.00 0.00 0.00; Ge 1.69 1.69 -0.60; Cu -1.74 0.95 -1.52; Cu 0.94 -1.75 -1.52; Cu -1.59 -1.59 -1.50; Cu -0.31 -0.31 -3.16; Cu 2.17 -0.36 -3.19; Cu -0.36 2.17 -3.19; Cu 3.61 0.76 -1.45; Cu 0.75 3.62 -1.45; Cu 3.42 -1.70 -1.52; Cu -1.70 3.42 -1.52"}, "end of the exchange": {"energy_over_the_lowest_site_eV": -1.159, "nearest_neighbours_A": "1 Ge at 2.44, 2 Cu at 2.57, 1 Cu at 2.59, 2 Cu at 2.60, 2 Cu at 2.64, 1 Cu at 2.65", "height_over_the_clean_slab's_outermost_atom_A": -0.02, "most_displaced_atom_of_the_slab": "Ge, by 2.36 Å, with its neighbours 1 Mo at 2.44, 1 Cu at 2.44, 2 Cu at 2.45 Å", "place": "in the place of the atom that it pushed out", "adatom's_Bader_charge_e": 0.49, "adatom's_Hirshfeld_moment_muB": 0.82, "cell's_moment_muB": 0.91, "change_in_the_work_function_eV": 0.27, "atoms_around_the_adatom_A": "Mo 0.00 0.00 0.00; Ge 1.33 1.33 1.55; Cu -2.56 0.09 -0.12; Cu 0.09 -2.57 -0.12; Cu -1.21 -1.21 -1.93; Cu 1.32 -1.19 -1.90; Cu -1.19 1.32 -1.90; Cu 0.06 2.64 -0.08; Cu 2.64 0.06 -0.08; Cu 1.32 1.32 -1.88; Cu -2.39 -2.39 -0.14; Cu -2.42 2.55 -0.15; Cu 2.55 -2.42 -0.15; Cu 2.60 2.60 -0.09; Cu 0.06 0.06 -3.69"}, "rearranged structure": {"energy_over_the_lowest_site_eV": -1.541, "nearest_neighbours_A": "1 Ge at 2.45, 1 Ge at 2.52, 1 Cu at 2.53, 2 Cu at 2.61, 2 Cu at 2.62, 1 Cu at 2.66, 1 Cu at 2.68", "height_over_the_clean_slab's_outermost_atom_A": -0.01, "most_displaced_atom_of_the_slab": "Cu, by 2.60 Å, with its neighbours 1 Ge at 2.43, 1 Cu at 2.46, 1 Cu at 2.47, 1 Cu at 2.48, 1 Cu at 2.49, 2 Cu at 2.56, 1 Cu at 2.59, 1 Mo at 2.68 Å", "adatom's_Bader_charge_e": 0.5, "adatom's_Hirshfeld_moment_muB": 0.0, "change_in_the_work_function_eV": 0.22, "atoms_around_the_adatom_A": "Mo 0.00 0.00 0.00; Ge -1.40 -1.30 1.52; Ge 2.52 -0.06 0.08; Cu -0.11 2.52 -0.15; Cu 1.18 -1.31 -1.92; Cu 1.21 1.23 -1.96; Cu -1.33 1.20 -1.91; Cu -0.11 -2.61 -0.13; Cu -1.33 -1.32 -1.89; Cu -2.68 -0.05 -0.13; Cu 2.38 2.45 -0.12; Cu 2.39 -2.57 -0.12; Cu -2.58 2.43 -0.13; Cu -0.08 -0.06 -3.70; Cu -2.66 -2.64 -0.05"}}, "clean_surface": {"work_function_eV": {"r²SCAN+rVV10": 4.62, "PBEsol": 4.6, "RPBE": 4.33}, "top_layer's_d_band_centre_from_the_Fermi_level_eV": {"r²SCAN+rVV10": {"Cu": -2.76}}}, "free_atom": {"moment_muB": {"r²SCAN+rVV10": 6.0, "PBEsol": 6.0, "RPBE": 6.0}}, "notes_on_the_results": {"doubts": ["The search met a structure in which the atom has gone beneath the surface, or displaced or reacted with its atoms, and which is 1.54 eV lower in r²SCAN+rVV10. So any barriers are those of a metastable adatom, and the barrier to that structure, which wasn't calculated, may be lower."]}, "run_times": ["r²SCAN+rVV10 relaxation of a bulk metal in the DFT code (1 atoms): 8 s on 8 vCPUs (AMD EPYC).", "r²SCAN+rVV10 relaxation of a clean slab (80 atoms): 363 s on 16 vCPUs (AMD EPYC).", "search for sites and paths on the learned potential PET-MAD-S v1.6.0 (81 atoms): 773 s on 8 vCPUs (AMD EPYC).", "r²SCAN+rVV10 single points that steer the search in the DFT code, 9 runs (81 atoms): 102 to 511 s each on 16 vCPUs (AMD EPYC, Intel Xeon).", "search for sites and paths on the learned potential PET-OMat-S v1.0.0, corrected to the DFT points so far, 3 runs (81 atoms): 171 to 375 s each on 8 vCPUs (AMD EPYC).", "r²SCAN+rVV10 points that settle a minimum, and its search for lower states, in the DFT code, 3 runs (81 atoms): 909 to 2,475 s each on 16 vCPUs (AMD EPYC 9755, Intel Xeon).", "r²SCAN+rVV10 points that settle a saddle, and its search for lower states, in the DFT code, 3 runs (81 atoms): 397 to 676 s each on 16 vCPUs (AMD EPYC, AMD EPYC 9R45).", "r²SCAN+rVV10 single point of a clean slab, with the search for lower states, in the DFT code (80 atoms): 749 s on 16 vCPUs (AMD EPYC).", "r²SCAN+rVV10 states of a free atom in the DFT code (1 atoms): 25 s on 8 vCPUs (AMD EPYC).", "r²SCAN+rVV10 single points for the adatom's vibrations in the DFT code, 2 runs (81 atoms): 1,136 to 1,149 s each on 16 vCPUs (Intel Xeon).", "PBEsol relaxation of a bulk metal in the DFT code (1 atoms): 7 s on 8 vCPUs (AMD EPYC).", "PBEsol relaxation of a clean slab, 2 runs (80 atoms): 35 to 399 s each on 16 vCPUs (AMD EPYC).", "PBEsol single point of a clean slab, with the search for lower states, in the DFT code (80 atoms): 323 s on 16 vCPUs (AMD EPYC).", "PBEsol states of a free atom in the DFT code (1 atoms): 10 s on 8 vCPUs (AMD EPYC).", "PBEsol points that settle a minimum, and its search for lower states, in the DFT code (81 atoms): 405 s on 16 vCPUs (Intel Xeon 6975P-C).", "PBEsol points that settle a saddle, and its search for lower states, in the DFT code, 3 runs (81 atoms): 395 to 501 s each on 16 vCPUs (AMD EPYC).", "RPBE relaxation of a bulk metal in the DFT code (1 atoms): 6 s on 8 vCPUs (AMD EPYC).", "RPBE relaxation of a clean slab, 2 runs (80 atoms): 27 to 461 s each on 16 vCPUs (AMD EPYC).", "RPBE single point of a clean slab, with the search for lower states, in the DFT code (80 atoms): 361 s on 16 vCPUs (AMD EPYC).", "RPBE states of a free atom in the DFT code (1 atoms): 9 s on 8 vCPUs (AMD EPYC).", "RPBE points that settle a minimum, and its search for lower states, in the DFT code (81 atoms): 662 s on 16 vCPUs (AMD EPYC 9755).", "RPBE points that settle a saddle, and its search for lower states, in the DFT code, 3 runs (81 atoms): 400 to 529 s each on 16 vCPUs (AMD EPYC, Intel Xeon)."]}